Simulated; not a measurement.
{"material": "amorphous Ga₀.₇Ba₀.₃O₁.₃₅ on 4H-SiC", "family": "amorphous insulators on GaN and silicon carbide", "design": {"channel": "4H-SiC", "host": "Ga", "guest": "Ba", "share": 0.3, "nitrogen": 0}, "what": "one periodic stack of amorphous Ga₀.₇Ba₀.₃O₁.₃₅ and 4H-SiC(0001), with two interfaces", "formula": "Ba13Ga30C120H24O70Si120", "method": "Quenched from the melt with the learned potential PET-MAD, and partly relaxed in r²SCAN with the channel's inner planes held. The barriers use this stack's line-up, HSE06 edges for the channel, and dielectric-dependent PBE0 edges for the vibrating glass. The channel is two mirrored halves, whose backs are capped with hydrogen and face each other across a gap.", "check_against_measurements": {"summary": "Barriers for holes were compared with 18 photoemission values from three groups, mostly of simple oxides on GaN. A change of insulator within one group's values was 0.63 eV off, against 1.03 eV for predicting no change, but among the metal oxides alone it was hardly better than predicting no change. Barriers for electrons failed the same check (1.6 eV off, no better than no change), and oxynitrides, the interface's own dipole and the other properties are unchecked.", "properties": {"barrier for holes": {"bar": "missed, with an error in a change of 0.63 eV, where 0.5 was allowed and predicting no change gives 1.03", "least_change_taken_as_resolved": "0.65 eV"}}, "failed": {"barrier for electrons": "an error in a change of 1.63 eV, against a bar of 0.50 and 1.60 for predicting no change"}}, "known_limit": "Against 12 measured cases on GaN and SiC, ten of this method's conduction edges were within about 0.8 eV, as often high as low. MgO's was about 3 eV too low, and that of an oxide of Al and Ti 1.5 eV too high. So a change in the barrier for electrons between insulators was no better than predicting none.", "caveats": ["By our own rule, a cell is partly crystallised if its cations' strongest Bragg peak is over half a perfect crystal's. Glassy ones have 0.15 to 0.4 of it, and some lie between.", "The hybrid's gaps of these glasses can miss those of real films by about 2 eV either way. Silica's is 9.9 eV against a measured 8.9 (Afanas'ev and Stesmans, 2000), and MgO's barriers on GaN are 2.3 eV for holes and 0.1 for electrons, against a measured 1.2 and 2.8 (Supardan and colleagues, 2019)."], "quench_ps": 13.8, "partly_crystallised": false, "strongest_bragg_peak_of_the_cations": 0.21, "barriers_ev": {"electrons": -0.757, "holes": 2.685}, "r2scan_gap_at_one_k_point_ev": 1.922, "largest_force_left_ev_angstrom": 0.063, "structure_from_learned_potential": {"lattice_angstrom": [[9.228, 5.328, 0.0], [-9.228, 5.328, 0.0], [0.0, 0.0, 46.955]], "sites_fractional": [["Si", 0.997, 0.5017, 0.5813], ["Si", 0.164, 0.8315, 0.5822], ["Si", 0.0012, 0.0039, 0.5843], ["Si", 0.1634, 0.3335, 0.5812], ["Si", 0.3307, 0.6671, 0.5822], ["Si", 0.3351, 0.1684, 0.5818], ["Si", 0.4929, 0.4984, 0.5853], ["Si", 0.6612, 0.8345, 0.5852], ["Si", 0.4986, 0.0013, 0.5842], ["Si", 0.6713, 0.3414, 0.5865], ["Si", 0.8332, 0.6698, 0.5844], ["Si", 0.8338, 0.168, 0.5844], ["C", 0.1647, 0.6667, 0.5691], ["C", 0.3324, 0.9996, 0.5698], ["C", 0.1669, 0.1677, 0.5695], ["C", 0.3311, 0.5008, 0.5695], ["C", 0.4977, 0.8352, 0.5701], ["C", 0.5027, 0.3366, 0.5711], ["C", 0.6633, 0.667, 0.572], ["C", 0.8319, 0.9998, 0.5712], ["C", 0.6661, 0.1699, 0.572], ["C", 0.832, 0.5035, 0.5699], ["C", 0.9991, 0.8362, 0.5705], ["C", 0.9973, 0.3344, 0.5692], ["Si", 0.1663, 0.6666, 0.5293], ["Si", 0.3334, 0.9998, 0.5298], ["Si", 0.1664, 0.1664, 0.5296], ["Si", 0.3335, 0.5003, 0.5297], ["Si", 0.5001, 0.834, 0.5301], ["Si", 0.5013, 0.3345, 0.5306], ["Si", 0.6659, 0.6666, 0.531], ["Si", 0.8329, 0.9996, 0.5307], ["Si", 0.6665, 0.1675, 0.531], ["Si", 0.8323, 0.5002, 0.53], ["Si", 0.9995, 0.8339, 0.5302], ["Si", 0.9992, 0.3333, 0.5295], ["C", 0.1667, 0.5, 0.5167], ["C", 0.3333, 0.8333, 0.5167], ["C", 0.1667, 1.0, 0.5167], ["C", 0.3333, 0.3333, 0.5167], ["C", 0.5, 0.6667, 0.5167], ["C", 0.5, 0.1667, 0.5167], ["C", 0.6667, 0.5, 0.5167], ["C", 0.8333, 0.8333, 0.5167], ["C", 0.6667, 1.0, 0.5167], ["C", 0.8333, 0.3333, 0.5167], ["C", 0.0, 0.6667, 0.5167], ["C", 0.0, 0.1667, 0.5167], ["Si", 0.1667, 0.5, 0.4764], ["Si", 0.3333, 0.8333, 0.4764], ["Si", 0.1667, 1.0, 0.4764], ["Si", 0.3333, 0.3333, 0.4764], ["Si", 0.5, 0.6667, 0.4764], ["Si", 0.5, 0.1667, 0.4764], ["Si", 0.6667, 0.5, 0.4764], ["Si", 0.8333, 0.8333, 0.4764], ["Si", 0.6667, 1.0, 0.4764], ["Si", 0.8333, 0.3333, 0.4764], ["Si", 0.0, 0.6667, 0.4764], ["Si", 0.0, 0.1667, 0.4764], ["C", 0.1667, 0.6667, 0.463], ["C", 0.3333, 0.0, 0.463], ["C", 0.1667, 0.1667, 0.463], ["C", 0.3333, 0.5, 0.463], ["C", 0.5, 0.8333, 0.463], ["C", 0.5, 0.3333, 0.463], ["C", 0.6667, 0.6667, 0.463], ["C", 0.8333, 0.0, 0.463], ["C", 0.6667, 0.1667, 0.463], ["C", 0.8333, 0.5, 0.463], ["C", 0.0, 0.8333, 0.463], ["C", 0.0, 0.3333, 0.463], ["Si", 0.1667, 0.6667, 0.4228], ["Si", 0.3333, 0.0, 0.4228], ["Si", 0.1667, 0.1667, 0.4228], ["Si", 0.3333, 0.5, 0.4228], ["Si", 0.5, 0.8333, 0.4228], ["Si", 0.5, 0.3333, 0.4228], ["Si", 0.6667, 0.6667, 0.4228], ["Si", 0.8333, 0.0, 0.4228], ["Si", 0.6667, 0.1667, 0.4228], ["Si", 0.8333, 0.5, 0.4228], ["Si", 0.0, 0.8333, 0.4228], ["Si", 0.0, 0.3333, 0.4228], ["C", 1.0, 0.5, 0.4095], ["C", 0.1667, 0.8333, 0.4095], ["C", 0.0, 0.0, 0.4095], ["C", 0.1667, 0.3333, 0.4095], ["C", 0.3333, 0.6667, 0.4095], ["C", 0.3333, 0.1667, 0.4095], ["C", 0.5, 0.5, 0.4095], ["C", 0.6667, 0.8333, 0.4095], ["C", 0.5, 1.0, 0.4095], ["C", 0.6667, 0.3333, 0.4095], ["C", 0.8333, 0.6667, 0.4095], ["C", 0.8333, 0.1667, 0.4095], ["Si", 1.0, 0.5, 0.3691], ["Si", 0.1667, 0.8333, 0.3691], ["Si", 0.0, 0.0, 0.3691], ["Si", 0.1667, 0.3333, 0.3691], ["Si", 0.3333, 0.6667, 0.3691], ["Si", 0.3333, 0.1667, 0.3691], ["Si", 0.5, 0.5, 0.3691], ["Si", 0.6667, 0.8333, 0.3691], ["Si", 0.5, 1.0, 0.3691], ["Si", 0.6667, 0.3333, 0.3691], ["Si", 0.8333, 0.6667, 0.3691], ["Si", 0.8333, 0.1667, 0.3691], ["C", 0.1667, 0.6667, 0.3557], ["C", 0.3333, 0.0, 0.3557], ["C", 0.1667, 0.1667, 0.3557], ["C", 0.3333, 0.5, 0.3557], ["C", 0.5, 0.8333, 0.3557], ["C", 0.5, 0.3333, 0.3557], ["C", 0.6667, 0.6667, 0.3557], ["C", 0.8333, 0.0, 0.3557], ["C", 0.6667, 0.1667, 0.3557], ["C", 0.8333, 0.5, 0.3557], ["C", 0.0, 0.8333, 0.3557], ["C", 0.0, 0.3333, 0.3557], ["H", 0.1667, 0.6667, 0.3329], ["H", 0.3333, 0.0, 0.3329], ["H", 0.1667, 0.1667, 0.3329], ["H", 0.3333, 0.5, 0.3329], ["H", 0.5, 0.8333, 0.3329], ["H", 0.5, 0.3333, 0.3329], ["H", 0.6667, 0.6667, 0.3329], ["H", 0.8333, 0.0, 0.3329], ["H", 0.6667, 0.1667, 0.3329], ["H", 0.8333, 0.5, 0.3329], ["H", 0.0, 0.8333, 0.3329], ["H", 0.0, 0.3333, 0.3329], ["Si", 0.9994, 0.5032, 0.0006], ["Si", 0.1646, 0.8346, 0.0009], ["Si", 0.0069, 0.0049, 0.0006], ["Si", 0.1663, 0.335, 0.9973], ["Si", 0.3336, 0.6648, 0.0004], ["Si", 0.338, 0.1663, 0.9986], ["Si", 0.4982, 0.4992, 0.9976], ["Si", 0.6689, 0.8368, 0.0012], ["Si", 0.4988, 0.999, 0.0006], ["Si", 0.6677, 0.3409, 0.0011], ["Si", 0.8338, 0.6742, 0.0006], ["Si", 0.834, 0.1708, 0.9998], ["C", 0.1678, 0.6682, 0.0134], ["C", 0.3333, 0.9991, 0.0138], ["C", 0.1716, 0.1711, 0.0125], ["C", 0.3328, 0.4993, 0.0125], ["C", 0.5004, 0.8335, 0.0137], ["C", 0.4999, 0.3356, 0.0131], ["C", 0.6645, 0.6674, 0.013], ["C", 0.8369, 0.0045, 0.0135], ["C", 0.666, 0.1693, 0.0125], ["C", 0.8346, 0.506, 0.0141], ["C", 0.0011, 0.8368, 0.014], ["C", 0.0004, 0.3358, 0.0127], ["Si", 0.167, 0.6668, 0.0537], ["Si", 0.3333, 0.0, 0.0537], ["Si", 0.1679, 0.168, 0.053], ["Si", 0.3331, 0.4993, 0.053], ["Si", 0.4997, 0.833, 0.0538], ["Si", 0.4995, 0.3339, 0.0533], ["Si", 0.6657, 0.6661, 0.0534], ["Si", 0.8343, 0.0011, 0.0537], ["Si", 0.6664, 0.1671, 0.0534], ["Si", 0.8335, 0.5011, 0.0539], ["Si", 0.0003, 0.834, 0.054], ["Si", 0.0005, 0.3336, 0.0532], ["C", 0.1667, 0.5, 0.0669], ["C", 0.3333, 0.8333, 0.0669], ["C", 0.1667, 1.0, 0.0669], ["C", 0.3333, 0.3333, 0.0669], ["C", 0.5, 0.6667, 0.0669], ["C", 0.5, 0.1667, 0.0669], ["C", 0.6667, 0.5, 0.0669], ["C", 0.8333, 0.8333, 0.0669], ["C", 0.6667, 1.0, 0.0669], ["C", 0.8333, 0.3333, 0.0669], ["C", 0.0, 0.6667, 0.0669], ["C", 0.0, 0.1667, 0.0669], ["Si", 0.1667, 0.5, 0.1072], ["Si", 0.3333, 0.8333, 0.1072], ["Si", 0.1667, 1.0, 0.1072], ["Si", 0.3333, 0.3333, 0.1072], ["Si", 0.5, 0.6667, 0.1072], ["Si", 0.5, 0.1667, 0.1072], ["Si", 0.6667, 0.5, 0.1072], ["Si", 0.8333, 0.8333, 0.1072], ["Si", 0.6667, 1.0, 0.1072], ["Si", 0.8333, 0.3333, 0.1072], ["Si", 0.0, 0.6667, 0.1072], ["Si", 0.0, 0.1667, 0.1072], ["C", 0.1667, 0.6667, 0.1207], ["C", 0.3333, 0.0, 0.1207], ["C", 0.1667, 0.1667, 0.1207], ["C", 0.3333, 0.5, 0.1207], ["C", 0.5, 0.8333, 0.1207], ["C", 0.5, 0.3333, 0.1207], ["C", 0.6667, 0.6667, 0.1207], ["C", 0.8333, 0.0, 0.1207], ["C", 0.6667, 0.1667, 0.1207], ["C", 0.8333, 0.5, 0.1207], ["C", 0.0, 0.8333, 0.1207], ["C", 0.0, 0.3333, 0.1207], ["Si", 0.1667, 0.6667, 0.1609], ["Si", 0.3333, 0.0, 0.1609], ["Si", 0.1667, 0.1667, 0.1609], ["Si", 0.3333, 0.5, 0.1609], ["Si", 0.5, 0.8333, 0.1609], ["Si", 0.5, 0.3333, 0.1609], ["Si", 0.6667, 0.6667, 0.1609], ["Si", 0.8333, 0.0, 0.1609], ["Si", 0.6667, 0.1667, 0.1609], ["Si", 0.8333, 0.5, 0.1609], ["Si", 0.0, 0.8333, 0.1609], ["Si", 0.0, 0.3333, 0.1609], ["C", 1.0, 0.5, 0.1742], ["C", 0.1667, 0.8333, 0.1742], ["C", 0.0, 0.0, 0.1742], ["C", 0.1667, 0.3333, 0.1742], ["C", 0.3333, 0.6667, 0.1742], ["C", 0.3333, 0.1667, 0.1742], ["C", 0.5, 0.5, 0.1742], ["C", 0.6667, 0.8333, 0.1742], ["C", 0.5, 1.0, 0.1742], ["C", 0.6667, 0.3333, 0.1742], ["C", 0.8333, 0.6667, 0.1742], ["C", 0.8333, 0.1667, 0.1742], ["Si", 1.0, 0.5, 0.2145], ["Si", 0.1667, 0.8333, 0.2145], ["Si", 0.0, 0.0, 0.2145], ["Si", 0.1667, 0.3333, 0.2145], ["Si", 0.3333, 0.6667, 0.2145], ["Si", 0.3333, 0.1667, 0.2145], ["Si", 0.5, 0.5, 0.2145], ["Si", 0.6667, 0.8333, 0.2145], ["Si", 0.5, 1.0, 0.2145], ["Si", 0.6667, 0.3333, 0.2145], ["Si", 0.8333, 0.6667, 0.2145], ["Si", 0.8333, 0.1667, 0.2145], ["C", 0.1667, 0.6667, 0.2279], ["C", 0.3333, 0.0, 0.2279], ["C", 0.1667, 0.1667, 0.2279], ["C", 0.3333, 0.5, 0.2279], ["C", 0.5, 0.8333, 0.2279], ["C", 0.5, 0.3333, 0.2279], ["C", 0.6667, 0.6667, 0.2279], ["C", 0.8333, 0.0, 0.2279], ["C", 0.6667, 0.1667, 0.2279], ["C", 0.8333, 0.5, 0.2279], ["C", 0.0, 0.8333, 0.2279], ["C", 0.0, 0.3333, 0.2279], ["H", 0.1667, 0.6667, 0.2507], ["H", 0.3333, 0.0, 0.2507], ["H", 0.1667, 0.1667, 0.2507], ["H", 0.3333, 0.5, 0.2507], ["H", 0.5, 0.8333, 0.2507], ["H", 0.5, 0.3333, 0.2507], ["H", 0.6667, 0.6667, 0.2507], ["H", 0.8333, 0.0, 0.2507], ["H", 0.6667, 0.1667, 0.2507], ["H", 0.8333, 0.5, 0.2507], ["H", 0.0, 0.8333, 0.2507], ["H", 0.0, 0.3333, 0.2507], ["O", 0.9886, 0.5087, 0.9658], ["Ga", 0.9108, 0.8331, 0.7505], ["Ga", 0.4171, 0.3961, 0.7448], ["O", 0.1617, 0.3372, 0.9628], ["Ga", 0.9996, 0.47, 0.6934], ["O", 0.249, 0.3161, 0.663], ["Ba", 0.8156, 0.4382, 0.8612], ["O", 0.9977, 0.1064, 0.6957], ["O", 0.0134, 0.6239, 0.6677], ["O", 0.1066, 0.9552, 0.757], ["O", 0.8615, 0.9735, 0.9148], ["O", 0.8739, 0.3147, 0.6686], ["O", 0.2949, 0.7902, 0.9139], ["Ba", 0.4962, 0.3278, 0.6674], ["Ga", 0.9452, 0.1227, 0.824], ["O", 0.3621, 0.5243, 0.7586], ["O", 0.3321, 0.1575, 0.6168], ["O", 0.5349, 0.5704, 0.8168], ["Ba", 0.5357, 0.6882, 0.9279], ["O", 0.7975, 0.7668, 0.7834], ["O", 0.5236, 0.8002, 0.7859], ["Ga", 0.5266, 0.2819, 0.7944], ["O", 0.8482, 0.252, 0.8942], ["Ba", 0.0879, 0.4677, 0.9192], ["O", 0.036, 0.3186, 0.8258], ["O", 0.1522, 0.3235, 0.6162], ["O", 0.591, 0.198, 0.7675], ["O", 0.8455, 0.6761, 0.619], ["Ga", 0.3174, 0.9767, 0.6382], ["Ga", 0.1761, 0.4466, 0.8503], ["O", 0.0332, 0.1901, 0.7593], ["O", 0.1137, 0.419, 0.7139], ["Ga", 0.331, 0.0544, 0.8537], ["O", 0.7062, 0.436, 0.8049], ["O", 0.0609, 0.0456, 0.8108], ["O", 0.7694, 0.1537, 0.7243], ["O", 0.1691, 0.82, 0.6173], ["Ga", 0.4128, 0.5989, 0.7937], ["O", 0.8873, 0.4807, 0.7228], ["Ba", 0.9094, 0.3537, 0.7687], ["O", 0.4269, 0.0987, 0.8886], ["O", 0.6536, 0.9593, 0.6733], ["Ba", 0.6302, 0.1836, 0.929], ["O", 0.4395, 0.1514, 0.8236], ["O", 0.1393, 0.9572, 0.8627], ["O", 0.6466, 0.8392, 0.6195], ["O", 0.1554, 0.4938, 0.6569], ["O", 0.8284, 0.162, 0.9644], ["O", 0.3339, 0.6719, 0.9649], ["Ga", 0.7728, 0.5564, 0.7122], ["O", 0.8506, 0.1808, 0.6187], ["Ga", 0.1716, 0.6689, 0.6428], ["Ga", 0.5731, 0.118, 0.7321], ["Ga", 0.5098, 0.8388, 0.6466], ["O", 0.8394, 0.7175, 0.84], ["Ga", 0.7217, 0.1463, 0.6833], ["O", 0.4897, 0.9829, 0.9653], ["Ga", 0.9955, 0.3413, 0.6364], ["O", 0.4683, 0.6613, 0.6654], ["O", 0.8383, 0.6823, 0.9655], ["O", 0.7825, 0.0541, 0.8008], ["O", 0.4945, 0.4992, 0.963], ["O", 0.2858, 0.6042, 0.8219], ["Ba", 0.2981, 0.2767, 0.9279], ["O", 0.1625, 0.8317, 0.9656], ["O", 0.7835, 0.9104, 0.7417], ["O", 0.3061, 0.2694, 0.7175], ["Ga", 0.9083, 0.0991, 0.729], ["Ba", 0.0205, 0.841, 0.9178], ["Ga", 0.8354, 0.5239, 0.9503], ["Ba", 0.3653, 0.9308, 0.7855], ["Ga", 0.1512, 0.1279, 0.7748], ["O", 0.0147, 0.0166, 0.6194], ["O", 0.4237, 0.9309, 0.734], ["Ga", 0.1778, 0.1566, 0.6385], ["O", 0.6814, 0.8515, 0.9662], ["O", 0.7363, 0.5504, 0.6732], ["Ba", 0.48, 0.7297, 0.7177], ["O", 0.6011, 0.9372, 0.8935], ["O", 0.0062, 0.0031, 0.9654], ["Ga", 0.333, 0.508, 0.6433], ["O", 0.6015, 0.5091, 0.7307], ["O", 0.3239, 0.6632, 0.6173], ["O", 0.3306, 0.8333, 0.6615], ["O", 0.2623, 0.432, 0.8821], ["Ga", 0.7212, 0.6138, 0.8095], ["O", 0.1158, 0.7804, 0.8136], ["O", 0.9019, 0.7541, 0.7165], ["Ga", 0.8495, 0.0106, 0.9519], ["Ga", 0.3204, 0.829, 0.9518], ["Ga", 0.7182, 0.8953, 0.7789], ["Ba", 0.6037, 0.8144, 0.8433], ["Ga", 0.4228, 0.9206, 0.8887], ["O", 0.463, 0.4823, 0.6195], ["Ga", 0.839, 0.5326, 0.6427], ["O", 0.3512, 0.1586, 0.9647], ["O", 0.6809, 0.3621, 0.9663], ["O", 0.572, 0.1759, 0.6952], ["Ga", 0.8117, 0.0703, 0.8886], ["Ga", 0.0222, 0.8718, 0.8308], ["O", 0.995, 0.5043, 0.6168], ["Ba", 0.8262, 0.846, 0.6612], ["O", 0.223, 0.0396, 0.6623], ["O", 0.8579, 0.5419, 0.9124], ["O", 0.8589, 0.0157, 0.8558], ["O", 0.4851, 0.9942, 0.6196], ["Ba", 0.1932, 0.9039, 0.7066], ["O", 0.3569, 0.2632, 0.7766], ["O", 0.365, 0.8787, 0.8505], ["Ga", 0.198, 0.71, 0.8381], ["O", 0.0908, 0.5631, 0.8624], ["O", 0.6902, 0.3677, 0.6211], ["Ga", 0.1648, 0.2897, 0.6997]]}, "structure_after_r2scan": {"lattice_angstrom": [[9.228, 5.328, 0.0], [-9.228, 5.328, 0.0], [0.0, 0.0, 46.955]], "sites_fractional": [["Si", 0.9974, 0.499, 0.5812], ["Si", 0.164, 0.8288, 0.5822], ["Si", 0.001, 0.0016, 0.5844], ["Si", 0.1645, 0.3319, 0.5812], ["Si", 0.3313, 0.6644, 0.5821], ["Si", 0.3352, 0.1659, 0.5819], ["Si", 0.4938, 0.4956, 0.5852], ["Si", 0.6616, 0.8318, 0.5851], ["Si", 0.499, 0.999, 0.5841], ["Si", 0.6713, 0.3382, 0.586], ["Si", 0.8333, 0.6672, 0.5843], ["Si", 0.8333, 0.1652, 0.5841], ["C", 0.165, 0.6643, 0.5692], ["C", 0.3323, 0.9974, 0.5699], ["C", 0.1672, 0.166, 0.5697], ["C", 0.332, 0.4989, 0.5695], ["C", 0.498, 0.8329, 0.5703], ["C", 0.5025, 0.3338, 0.5711], ["C", 0.6638, 0.6648, 0.572], ["C", 0.8318, 0.9974, 0.5713], ["C", 0.6661, 0.1674, 0.5719], ["C", 0.8327, 0.5014, 0.5699], ["C", 0.9993, 0.8341, 0.5707], ["C", 0.9978, 0.3322, 0.5692], ["Si", 0.1664, 0.6662, 0.5294], ["Si", 0.3334, 0.9994, 0.5298], ["Si", 0.1665, 0.1662, 0.5297], ["Si", 0.3335, 0.4999, 0.5297], ["Si", 0.5, 0.8335, 0.5301], ["Si", 0.5013, 0.3339, 0.5305], ["Si", 0.666, 0.6661, 0.531], ["Si", 0.8329, 0.9991, 0.5306], ["Si", 0.6664, 0.167, 0.5308], ["Si", 0.8325, 0.4999, 0.53], ["Si", 0.9995, 0.8336, 0.5302], ["Si", 0.9993, 0.333, 0.5295], ["C", 0.1667, 0.5, 0.5167], ["C", 0.3333, 0.8333, 0.5167], ["C", 0.1667, 1.0, 0.5167], ["C", 0.3333, 0.3333, 0.5167], ["C", 0.5, 0.6667, 0.5167], ["C", 0.5, 0.1667, 0.5167], ["C", 0.6667, 0.5, 0.5167], ["C", 0.8333, 0.8333, 0.5167], ["C", 0.6667, 1.0, 0.5167], ["C", 0.8333, 0.3333, 0.5167], ["C", 0.0, 0.6667, 0.5167], ["C", 0.0, 0.1667, 0.5167], ["Si", 0.1667, 0.5, 0.4764], ["Si", 0.3333, 0.8333, 0.4764], ["Si", 0.1667, 1.0, 0.4764], ["Si", 0.3333, 0.3333, 0.4764], ["Si", 0.5, 0.6667, 0.4764], ["Si", 0.5, 0.1667, 0.4764], ["Si", 0.6667, 0.5, 0.4764], ["Si", 0.8333, 0.8333, 0.4764], ["Si", 0.6667, 1.0, 0.4764], ["Si", 0.8333, 0.3333, 0.4764], ["Si", 0.0, 0.6667, 0.4764], ["Si", 0.0, 0.1667, 0.4764], ["C", 0.1667, 0.6667, 0.463], ["C", 0.3333, 0.0, 0.463], ["C", 0.1667, 0.1667, 0.463], ["C", 0.3333, 0.5, 0.463], ["C", 0.5, 0.8333, 0.463], ["C", 0.5, 0.3333, 0.463], ["C", 0.6667, 0.6667, 0.463], ["C", 0.8333, 0.0, 0.463], ["C", 0.6667, 0.1667, 0.463], ["C", 0.8333, 0.5, 0.463], ["C", 0.0, 0.8333, 0.463], ["C", 0.0, 0.3333, 0.463], ["Si", 0.1667, 0.6667, 0.4228], ["Si", 0.3333, 0.0, 0.4228], ["Si", 0.1667, 0.1667, 0.4228], ["Si", 0.3333, 0.5, 0.4228], ["Si", 0.5, 0.8333, 0.4228], ["Si", 0.5, 0.3333, 0.4228], ["Si", 0.6667, 0.6667, 0.4228], ["Si", 0.8333, 0.0, 0.4228], ["Si", 0.6667, 0.1667, 0.4228], ["Si", 0.8333, 0.5, 0.4228], ["Si", 0.0, 0.8333, 0.4228], ["Si", 0.0, 0.3333, 0.4228], ["C", 1.0, 0.5, 0.4095], ["C", 0.1667, 0.8333, 0.4095], ["C", 0.0, 0.0, 0.4095], ["C", 0.1667, 0.3333, 0.4095], ["C", 0.3333, 0.6667, 0.4095], ["C", 0.3333, 0.1667, 0.4095], ["C", 0.5, 0.5, 0.4095], ["C", 0.6667, 0.8333, 0.4095], ["C", 0.5, 1.0, 0.4095], ["C", 0.6667, 0.3333, 0.4095], ["C", 0.8333, 0.6667, 0.4095], ["C", 0.8333, 0.1667, 0.4095], ["Si", 1.0, 0.5, 0.3691], ["Si", 0.1667, 0.8333, 0.3691], ["Si", 0.0, 0.0, 0.3691], ["Si", 0.1667, 0.3333, 0.3691], ["Si", 0.3333, 0.6667, 0.3691], ["Si", 0.3333, 0.1667, 0.3691], ["Si", 0.5, 0.5, 0.3691], ["Si", 0.6667, 0.8333, 0.3691], ["Si", 0.5, 1.0, 0.3691], ["Si", 0.6667, 0.3333, 0.3691], ["Si", 0.8333, 0.6667, 0.3691], ["Si", 0.8333, 0.1667, 0.3691], ["C", 0.1667, 0.6667, 0.3557], ["C", 0.3333, 0.0, 0.3557], ["C", 0.1667, 0.1667, 0.3557], ["C", 0.3333, 0.5, 0.3557], ["C", 0.5, 0.8333, 0.3557], ["C", 0.5, 0.3333, 0.3557], ["C", 0.6667, 0.6667, 0.3557], ["C", 0.8333, 0.0, 0.3557], ["C", 0.6667, 0.1667, 0.3557], ["C", 0.8333, 0.5, 0.3557], ["C", 0.0, 0.8333, 0.3557], ["C", 0.0, 0.3333, 0.3557], ["H", 0.1667, 0.6667, 0.3329], ["H", 0.3333, 0.0, 0.3329], ["H", 0.1667, 0.1667, 0.3329], ["H", 0.3333, 0.5, 0.3329], ["H", 0.5, 0.8333, 0.3329], ["H", 0.5, 0.3333, 0.3329], ["H", 0.6667, 0.6667, 0.3329], ["H", 0.8333, 0.0, 0.3329], ["H", 0.6667, 0.1667, 0.3329], ["H", 0.8333, 0.5, 0.3329], ["H", 0.0, 0.8333, 0.3329], ["H", 0.0, 0.3333, 0.3329], ["Si", 0.9993, 0.5012, 0.0007], ["Si", 0.1649, 0.833, 0.0008], ["Si", 0.0068, 0.0028, 0.0009], ["Si", 0.1661, 0.3339, 0.9978], ["Si", 0.3331, 0.6624, 0.001], ["Si", 0.3386, 0.1656, 0.9986], ["Si", 0.4981, 0.4965, 0.9985], ["Si", 0.6679, 0.8336, 0.0006], ["Si", 0.4979, 0.9966, 0.0007], ["Si", 0.6668, 0.3377, 0.0014], ["Si", 0.8334, 0.6714, 0.0006], ["Si", 0.8334, 0.1682, 0.9998], ["C", 0.1673, 0.6666, 0.0135], ["C", 0.3329, 0.9979, 0.0137], ["C", 0.1714, 0.1696, 0.0125], ["C", 0.3325, 0.4974, 0.013], ["C", 0.5006, 0.8317, 0.0136], ["C", 0.5, 0.3332, 0.0136], ["C", 0.6651, 0.6661, 0.013], ["C", 0.8359, 0.0017, 0.0132], ["C", 0.6656, 0.1668, 0.0125], ["C", 0.8343, 0.5037, 0.0141], ["C", 0.0008, 0.8345, 0.0138], ["C", 0.9996, 0.3338, 0.0127], ["Si", 0.1668, 0.6665, 0.0537], ["Si", 0.3331, 0.9997, 0.0536], ["Si", 0.1681, 0.1678, 0.053], ["Si", 0.333, 0.499, 0.0532], ["Si", 0.5, 0.8327, 0.0537], ["Si", 0.4994, 0.3333, 0.0534], ["Si", 0.6658, 0.666, 0.0534], ["Si", 0.834, 0.0005, 0.0536], ["Si", 0.6662, 0.1665, 0.0534], ["Si", 0.8333, 0.5009, 0.0539], ["Si", 0.0003, 0.8336, 0.0539], ["Si", 0.0001, 0.3332, 0.0532], ["C", 0.1667, 0.5, 0.0669], ["C", 0.3333, 0.8333, 0.0669], ["C", 0.1667, 1.0, 0.0669], ["C", 0.3333, 0.3333, 0.0669], ["C", 0.5, 0.6667, 0.0669], ["C", 0.5, 0.1667, 0.0669], ["C", 0.6667, 0.5, 0.0669], ["C", 0.8333, 0.8333, 0.0669], ["C", 0.6667, 1.0, 0.0669], ["C", 0.8333, 0.3333, 0.0669], ["C", 0.0, 0.6667, 0.0669], ["C", 0.0, 0.1667, 0.0669], ["Si", 0.1667, 0.5, 0.1072], ["Si", 0.3333, 0.8333, 0.1072], ["Si", 0.1667, 1.0, 0.1072], ["Si", 0.3333, 0.3333, 0.1072], ["Si", 0.5, 0.6667, 0.1072], ["Si", 0.5, 0.1667, 0.1072], ["Si", 0.6667, 0.5, 0.1072], ["Si", 0.8333, 0.8333, 0.1072], ["Si", 0.6667, 1.0, 0.1072], ["Si", 0.8333, 0.3333, 0.1072], ["Si", 0.0, 0.6667, 0.1072], ["Si", 0.0, 0.1667, 0.1072], ["C", 0.1667, 0.6667, 0.1207], ["C", 0.3333, 0.0, 0.1207], ["C", 0.1667, 0.1667, 0.1207], ["C", 0.3333, 0.5, 0.1207], ["C", 0.5, 0.8333, 0.1207], ["C", 0.5, 0.3333, 0.1207], ["C", 0.6667, 0.6667, 0.1207], ["C", 0.8333, 0.0, 0.1207], ["C", 0.6667, 0.1667, 0.1207], ["C", 0.8333, 0.5, 0.1207], ["C", 0.0, 0.8333, 0.1207], ["C", 0.0, 0.3333, 0.1207], ["Si", 0.1667, 0.6667, 0.1609], ["Si", 0.3333, 0.0, 0.1609], ["Si", 0.1667, 0.1667, 0.1609], ["Si", 0.3333, 0.5, 0.1609], ["Si", 0.5, 0.8333, 0.1609], ["Si", 0.5, 0.3333, 0.1609], ["Si", 0.6667, 0.6667, 0.1609], ["Si", 0.8333, 0.0, 0.1609], ["Si", 0.6667, 0.1667, 0.1609], ["Si", 0.8333, 0.5, 0.1609], ["Si", 0.0, 0.8333, 0.1609], ["Si", 0.0, 0.3333, 0.1609], ["C", 1.0, 0.5, 0.1742], ["C", 0.1667, 0.8333, 0.1742], ["C", 0.0, 0.0, 0.1742], ["C", 0.1667, 0.3333, 0.1742], ["C", 0.3333, 0.6667, 0.1742], ["C", 0.3333, 0.1667, 0.1742], ["C", 0.5, 0.5, 0.1742], ["C", 0.6667, 0.8333, 0.1742], ["C", 0.5, 1.0, 0.1742], ["C", 0.6667, 0.3333, 0.1742], ["C", 0.8333, 0.6667, 0.1742], ["C", 0.8333, 0.1667, 0.1742], ["Si", 1.0, 0.5, 0.2145], ["Si", 0.1667, 0.8333, 0.2145], ["Si", 0.0, 0.0, 0.2145], ["Si", 0.1667, 0.3333, 0.2145], ["Si", 0.3333, 0.6667, 0.2145], ["Si", 0.3333, 0.1667, 0.2145], ["Si", 0.5, 0.5, 0.2145], ["Si", 0.6667, 0.8333, 0.2145], ["Si", 0.5, 1.0, 0.2145], ["Si", 0.6667, 0.3333, 0.2145], ["Si", 0.8333, 0.6667, 0.2145], ["Si", 0.8333, 0.1667, 0.2145], ["C", 0.1667, 0.6667, 0.2279], ["C", 0.3333, 0.0, 0.2279], ["C", 0.1667, 0.1667, 0.2279], ["C", 0.3333, 0.5, 0.2279], ["C", 0.5, 0.8333, 0.2279], ["C", 0.5, 0.3333, 0.2279], ["C", 0.6667, 0.6667, 0.2279], ["C", 0.8333, 0.0, 0.2279], ["C", 0.6667, 0.1667, 0.2279], ["C", 0.8333, 0.5, 0.2279], ["C", 0.0, 0.8333, 0.2279], ["C", 0.0, 0.3333, 0.2279], ["H", 0.1667, 0.6667, 0.2507], ["H", 0.3333, 0.0, 0.2507], ["H", 0.1667, 0.1667, 0.2507], ["H", 0.3333, 0.5, 0.2507], ["H", 0.5, 0.8333, 0.2507], ["H", 0.5, 0.3333, 0.2507], ["H", 0.6667, 0.6667, 0.2507], ["H", 0.8333, 0.0, 0.2507], ["H", 0.6667, 0.1667, 0.2507], ["H", 0.8333, 0.5, 0.2507], ["H", 0.0, 0.8333, 0.2507], ["H", 0.0, 0.3333, 0.2507], ["O", 0.9885, 0.5066, 0.9658], ["Ga", 0.9122, 0.8099, 0.7505], ["Ga", 0.4253, 0.3738, 0.7449], ["O", 0.1596, 0.3358, 0.9633], ["Ga", 0.0133, 0.4604, 0.6923], ["O", 0.2528, 0.3068, 0.6629], ["Ba", 0.8165, 0.4222, 0.8612], ["O", 0.0049, 0.0942, 0.6961], ["O", 0.0151, 0.6159, 0.6676], ["O", 0.1082, 0.9309, 0.7573], ["O", 0.8943, 0.995, 0.9153], ["O", 0.883, 0.2999, 0.6694], ["O", 0.2974, 0.7774, 0.9143], ["Ba", 0.4998, 0.3109, 0.6659], ["Ga", 0.9499, 0.0994, 0.824], ["O", 0.3728, 0.5023, 0.7595], ["O", 0.332, 0.1523, 0.617], ["O", 0.5404, 0.5534, 0.8183], ["Ba", 0.515, 0.6578, 0.929], ["O", 0.7979, 0.7425, 0.7832], ["O", 0.5247, 0.7779, 0.7865], ["Ga", 0.5298, 0.2548, 0.7943], ["O", 0.8425, 0.2398, 0.8934], ["Ba", 0.0826, 0.4545, 0.9202], ["O", 0.041, 0.2949, 0.8262], ["O", 0.1555, 0.3248, 0.6165], ["O", 0.5967, 0.1717, 0.7679], ["O", 0.8453, 0.6704, 0.6191], ["Ga", 0.3183, 0.9681, 0.6378], ["Ga", 0.176, 0.4223, 0.8514], ["O", 0.0366, 0.168, 0.7599], ["O", 0.1298, 0.4138, 0.7139], ["Ga", 0.3344, 0.0298, 0.8536], ["O", 0.7053, 0.4124, 0.8052], ["O", 0.0664, 0.0227, 0.8111], ["O", 0.7743, 0.1347, 0.7248], ["O", 0.1684, 0.8146, 0.6174], ["Ga", 0.4166, 0.5766, 0.7946], ["O", 0.8998, 0.467, 0.7223], ["Ba", 0.9093, 0.3338, 0.7683], ["O", 0.4324, 0.0803, 0.888], ["O", 0.6533, 0.9462, 0.6737], ["Ba", 0.6256, 0.177, 0.9296], ["O", 0.44, 0.1218, 0.8229], ["O", 0.143, 0.9328, 0.8629], ["O", 0.6467, 0.8329, 0.6196], ["O", 0.1562, 0.4871, 0.6575], ["O", 0.827, 0.1572, 0.9642], ["O", 0.3321, 0.666, 0.9655], ["Ga", 0.7793, 0.5359, 0.7116], ["O", 0.8492, 0.1763, 0.6184], ["Ga", 0.1715, 0.661, 0.642], ["Ga", 0.5765, 0.0959, 0.732], ["Ga", 0.5093, 0.829, 0.6465], ["O", 0.8441, 0.6963, 0.8399], ["Ga", 0.7282, 0.1341, 0.6837], ["O", 0.4878, 0.9781, 0.9653], ["Ga", 0.9967, 0.3335, 0.6359], ["O", 0.4679, 0.6509, 0.6652], ["O", 0.839, 0.6774, 0.9653], ["O", 0.7845, 0.0257, 0.8016], ["O", 0.4943, 0.4933, 0.9642], ["O", 0.2899, 0.5803, 0.8229], ["Ba", 0.2404, 0.2211, 0.9283], ["O", 0.1639, 0.8291, 0.9653], ["O", 0.7874, 0.8899, 0.7416], ["O", 0.3131, 0.2551, 0.717], ["Ga", 0.9127, 0.079, 0.7293], ["Ba", 0.0138, 0.8229, 0.9187], ["Ga", 0.8316, 0.5158, 0.9508], ["Ba", 0.3625, 0.9041, 0.7847], ["Ga", 0.1546, 0.1043, 0.7749], ["O", 0.014, 0.0127, 0.6197], ["O", 0.4251, 0.9098, 0.7334], ["Ga", 0.1782, 0.1457, 0.6389], ["O", 0.6798, 0.8445, 0.9651], ["O", 0.7371, 0.5339, 0.6732], ["Ba", 0.4751, 0.7053, 0.7172], ["O", 0.6084, 0.9198, 0.8941], ["O", 0.0073, 0.001, 0.9656], ["Ga", 0.3323, 0.4978, 0.6427], ["O", 0.613, 0.4825, 0.7327], ["O", 0.3235, 0.6567, 0.6175], ["O", 0.3312, 0.8243, 0.6613], ["O", 0.2564, 0.4078, 0.8839], ["Ga", 0.7235, 0.5918, 0.8097], ["O", 0.1195, 0.7554, 0.814], ["O", 0.9043, 0.7341, 0.7164], ["Ga", 0.848, 0.0047, 0.952], ["Ga", 0.3204, 0.822, 0.9521], ["Ga", 0.7185, 0.8709, 0.7785], ["Ba", 0.6089, 0.8011, 0.8434], ["Ga", 0.4304, 0.904, 0.8893], ["O", 0.4653, 0.4767, 0.6194], ["Ga", 0.8413, 0.5258, 0.6418], ["O", 0.352, 0.1582, 0.9646], ["O", 0.679, 0.3552, 0.9664], ["O", 0.5809, 0.1666, 0.6962], ["Ga", 0.8155, 0.0611, 0.8885], ["Ga", 0.0273, 0.8486, 0.831], ["O", 0.9963, 0.4991, 0.6171], ["Ba", 0.8242, 0.8325, 0.6604], ["O", 0.2247, 0.0295, 0.6625], ["O", 0.8529, 0.5312, 0.9126], ["O", 0.8627, 0.9993, 0.8565], ["O", 0.4863, 0.9903, 0.6196], ["Ba", 0.1927, 0.8848, 0.7056], ["O", 0.3611, 0.2361, 0.7761], ["O", 0.3695, 0.8549, 0.8513], ["Ga", 0.203, 0.6868, 0.8387], ["O", 0.0919, 0.5403, 0.8627], ["O", 0.6911, 0.3618, 0.6209], ["Ga", 0.1719, 0.2777, 0.6998]]}, "definitions": "The barrier for holes is the channel's valence edge less the insulator's, and that for electrons is the insulator's conduction edge less the channel's. By our own rule, the glass's valence edge passes over one filled level for every 20 anions, which in oxides usually puts it 0.2 to 0.7 eV under the highest, and with nitrogen can put it further. Its conduction edge passes over up to as many empty levels that are spread over fewer than ten atoms.", "run_times": ["r²SCAN and HSE06 on the channel's crystal (8 atoms): 8 s on 16 vCPUs (Intel Xeon).", "melt, quench and vibrations of the glass with PET-MAD, 6 runs (113 atoms): 2,467 to 2,678 s each on 4 vCPUs (AMD EPYC).", "r²SCAN relaxation of the glass in the DFT code, 6 runs (113 atoms): 236 to 598 s each on 16 vCPUs (AMD EPYC, Intel Xeon).", "levels of the glass in the DFT code, once with HSE06 and twice with dielectric-dependent PBE0, 6 runs (113 atoms): 511 to 1,018 s each on 16 vCPUs (AMD EPYC, Intel Xeon).", "melt and quench of the insulator on the channel with PET-MAD, 10 runs (281 atoms): 653 to 2,136 s each on 16 vCPUs (AMD EPYC, Intel Xeon).", "r²SCAN relaxation of the stack in the DFT code, 10 runs (377 atoms): 212 to 512 s each on 16 vCPUs (Intel Xeon)."]}